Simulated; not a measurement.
{"formula": "La6Ni4RuAl3Sn", "space_group": "P-6m2", "property": "electric field gradients and quadrupole couplings", "method": {"name": "r²SCAN", "program": "our DFT code", "known_error": "In our tests on 74 crystals, 83 quadrupole couplings of various elements lay typically 10% from the measured ones, and within 25% four times in five, though small ones can be far off."}, "notes": ["The gradients are for atoms at rest. Vzz is the tensor's principal value of largest size. A coupling is the size of eQVzz/h, for the isotope's tabulated quadrupole moment Q (Stone, IAEA, INDC(NDS)-0833, 2021). A site's number counts its element's sites in the structure's order.", "Spin–orbit coupling is left out, which can move the gradients at and beside Sn. In our tests it moved some heavy elements' by next to nothing, and Bi's in Bi₂Se₃ by over half."], "caution": "Some of these results are doubtful; see the notes after them.", "values": {"sites": {"La1": {"Vzz_1e21_V_per_m2": 19.9, "asymmetry": 0.5, "isotope": "139La", "quadrupole_coupling_size_MHz": 99.1, "highest_NQR_line_MHz": 20.7}, "La2": {"Vzz_1e21_V_per_m2": -5.99, "asymmetry": 0.86, "isotope": "139La", "quadrupole_coupling_size_MHz": 29.9, "highest_NQR_line_MHz": 5.89}, "Ni1": {"Vzz_1e21_V_per_m2": 1.6, "asymmetry": 0.0, "isotope": "61Ni", "quadrupole_coupling_size_MHz": 6.27, "highest_NQR_line_MHz": 3.14}, "Ni2": {"Vzz_1e21_V_per_m2": 5.92, "asymmetry": 0.13, "isotope": "61Ni", "quadrupole_coupling_size_MHz": 23.2, "highest_NQR_line_MHz": 11.6}, "Ru": {"Vzz_1e21_V_per_m2": 8.79, "asymmetry": 0.0, "isotope": "101Ru", "quadrupole_coupling_size_MHz": 97.8, "highest_NQR_line_MHz": 29.3}, "Al": {"Vzz_1e21_V_per_m2": -1.1, "asymmetry": 0.29, "Vzz_axis": "along c", "isotope": "27Al", "quadrupole_coupling_size_MHz": 3.89, "highest_NQR_line_MHz": 1.15}, "Sn": {"Vzz_1e21_V_per_m2": 10.7, "asymmetry": 0.0}}}, "structure": {"cell": {"a": 9.596, "c": 4.275}, "sites": [["La", "3j", 0.8268, 0.1732, 0], ["La", "3k", 0.4591, 0.5409, 0.5], ["Ni", "1a", 0, 0, 0], ["Ni", "3j", 0.1759, 0.8241, 0], ["Ru", "1c", "1/3", "2/3", 0], ["Al", "3k", 0.0947, 0.9053, 0.5], ["Sn", "1f", "2/3", "1/3", 0.5]], "relaxed_in": "r²SCAN", "starting_structure": "a calculated one from the Materials Project"}, "ground_state": {"method": "r²SCAN", "program": "our DFT code", "energy_above_hull_meV_per_atom": 36, "magnetic_order": "none"}, "notes_on_the_results": {"notes": ["By Löwdin's projections, Al's p orbital along the axis of Vzz holds 0.85 electrons, and the two across it 0.78 each on average. These counts move charge from anions to cations, so they compare only between sites with like neighbours, and to about 0.03 electron. In our tests an imbalance of under 0.2 electron followed the gradient poorly.", "The gradient at Ni1 and Ni2 is less sure than the known error says. In our repeats of gradients over 0.3 × 10²¹ V/m² that passed our other checks, our DFT code's and VASP's sizes differed by over a quarter at 17 of 48 sites of Ni and 12 of 44 of Ir, against 4% of all others.", "At La1, La2, Ni1, Ni2, Ru and Sn, a coarser mesh of k-points may change the gradient by up to a quarter, or by 0.04 × 10²¹ V/m² where it is small.", "Where the asymmetry is near 1, Vzz's sign and axis say little."]}, "run_times": {"this_property": ["Our DFT code, r²SCAN single point with electric field gradients (15 atoms, 735 k-points): 36 s on 16 vCPUs (AMD EPYC).", "Our DFT code, r²SCAN single point with electric field gradients (15 atoms, 324 k-points): 70 s on 4 vCPUs (AMD EPYC).", "Our DFT code, r²SCAN single point (15 atoms, 324 k-points): 93 s on 4 vCPUs (AMD EPYC).", "Together these used 20 vCPU-minutes."]}}